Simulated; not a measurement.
{"conductor": "Cu (fcc)", "grain_boundary": "asymmetric 52.2° boundary (3 -4 0)/(2 -11 10) (Σ75)", "guest": "H", "series": ["H at the asymmetric 52.2° boundary (3 -4 0)/(2 -11 10) (Σ75) of Cu (fcc)", "8.34 guests per nm² at the asymmetric 52.2° boundary (3 -4 0)/(2 -11 10) (Σ75) of Cu (fcc)"], "method_of_the_energies": "Plane-wave PAW DFT in our DFT code, at 0 K, without vibrations or spin–orbit coupling. The periodic cell has 265 atoms, and two boundaries about 15 Å apart, which an inversion makes alike. r²SCAN relaxed its atoms (to 0.015 eV/Å, on a coarser mesh, and without the program's test for saddles) and its third vector. The energies are single points on a mesh of 20 k-points in the whole zone, in a single layer along the normal, with a Gaussian smearing of 0.15 eV extrapolated to none, and with the search for lower electronic states on. Those in PBEsol and RPBE are on r²SCAN's structures, scaled evenly to each method's own bulk volume. The plane waves fade out smoothly around 540 eV in r²SCAN, 510 eV in PBEsol and 510 eV in RPBE. The segregation energy is the mean cost of moving a guest to the boundary from the perfect crystal, so a negative one favours the boundary. In the perfect crystal the guest has the lowest of 3 forms that r²SCAN relaxed, in holes that a learned potential proposed or in an atom's place. That cell is fixed, and has 144 sites and 78 k-points. Any of the host's atoms that are gained or lost count at the bulk's energy. The clean boundary has the same cutoffs and k-points.", "method_of_the_resistance": "Landauer transmission at zero bias between two semi-infinite perfect crystals, from plane-wave PAW DFT in our DFT code, in r²SCAN, PBEsol and LAK (the meta-GGA of Lebeda, Aschebrock and Kümmel), all on one structure. The junction's potential comes from a slab of 386 atoms, with about 15 Å or more of each crystal, k-points that span 38 Å or more, a Gaussian smearing of 0.1 eV and no search for lower electronic states. Each crystal's potential comes from a bulk run of its own. The plane waves fade out smoothly around 540 eV in r²SCAN, 510 eV in PBEsol and 570 eV in LAK. The conductance per area, G, is averaged over the electrons' energies at 300 K, with the atoms at rest, and is summed over 62 inequivalent k-points in r²SCAN, on a fixed mesh of 12×10. With G₁ and G₂ the perfect crystals' ballistic conductances, the specific resistance is 1/G − (1/G₁ + 1/G₂)/2, a formula that takes the arriving electrons' directions to be randomised. 1 fΩ m² is 10⁻¹⁵ Ω m². The junction is one boundary of the periodic cell, cut midway to the next on each side, and not relaxed again. The program's second, refined self-consistent run was left out.", "structure_found_by": "The clean boundary is the lowest that r²SCAN relaxed after a search on learned potentials. Each of its repeats was given 8 guests. 2 independent searches, and one more from their best, made 4,007 trials on the learned NEP89 and PET-MAD-XS, many with annealing, that varied the guests' places and the host's atoms. The learned PET-MAD ranked the best, and another learned potential annealed the lowest again. r²SCAN relaxed 9 candidates, and this is the lowest that ended soundly, as the relaxation's mesh ranked them. No larger repeat was tried, and the search kept the boundary to a layer about 10 Å thick. The host could rebuild, so the added resistance includes any change of the host's own form, and the segregation energy any gain that the clean boundary's search had missed.", "tests": "For three lone O and C atoms at such boundaries in Ru and Cu, finer meshes at the boundary changed the segregation energy by at most 0.025 eV (2.5%). A finer sum over k-points, with 15 Å of each crystal in place of 11, changed the added resistance by at most 3% of itself. Thicker grains weren't tested with a guest. Without one, grains about 1.7 times as thick changed the resistance by 7% in MoSi2, by 4% in Cu and by under 2% in seven other conductors. On 15 ordered grain boundaries in 11 conductors, 25 Å of each crystal in the slab changed the resistance by at most 0.5%. As a second code, SIESTA with TBtrans repeated 21 of our smaller general boundaries and faults in PBEsol, on the same structures and by the same formula. Of those, 9 had guests, and all were drawn at random. Our DFT code's whole resistance differed from SIESTA's by a median 0.9%, and by at most 19%.", "lab_check": "We found no usable measurement of what a known amount of an impurity adds to a boundary's resistance. On elemental metals' clean boundaries this method missed its lab check, as in earlier studies, since real polycrystals resisted up to several times as much. These energies haven't been compared with measurements.", "geometry": {"chosen": "At random, from the boundaries with unlike planes on the two sides that fit a small periodic cell, are turned by over 15° and lie over 10° from a symmetric one, leaving out those near Σ3 to Σ11. It stands for a general boundary, but isn't a draw from a real film's.", "lower grain": {"plane": "(3 -4 0)", "along_x": "[4 3 1]"}, "upper grain": {"plane": "(2 -11 10)", "along_x": "[5 0 -1]"}, "disorientation_deg": 52.2, "that_smallest_equivalent_rotation's_axis_from_the_boundary's_normal_deg": 90, "sigma": 75, "largest_strain_of_either_grain_in_the_plane_percent": 0.0, "r²SCAN_lattice_constants_A": [3.576, 3.576, 3.576]}, "doubts": ["Some of these results are doubtful; see the notes after them."], "guests_per_nm2": 8.34, "segregation_energy_eV": {"r²SCAN": -0.28, "PBEsol": -0.21, "RPBE": -0.23}, "resistance": {"r²SCAN": {"specific_resistance_fOhm_m2": 0.402, "conductance_per_fOhm_m2": 0.7949, "perfect_crystal's_ballistic_conductance_per_fOhm_m2": 1.17, "percent_of_channels_reflected": 31.9, "percent_that_must_reflect_for_want_of_a_channel_at_the_same_wavevector_of_this_cell": 3.0, "change_in_the_resistance_on_every_other_k_point_percent": -0.2}, "PBEsol": {"specific_resistance_fOhm_m2": 0.378, "conductance_per_fOhm_m2": 0.8107, "perfect_crystal's_ballistic_conductance_per_fOhm_m2": 1.17, "percent_of_channels_reflected": 30.6, "percent_that_must_reflect_for_want_of_a_channel_at_the_same_wavevector_of_this_cell": 3.0, "change_in_the_resistance_on_every_other_k_point_percent": -0.3}, "LAK": {"specific_resistance_fOhm_m2": 0.424, "conductance_per_fOhm_m2": 0.7804, "perfect_crystal's_ballistic_conductance_per_fOhm_m2": 1.17, "percent_of_channels_reflected": 33.1, "percent_that_must_reflect_for_want_of_a_channel_at_the_same_wavevector_of_this_cell": 3.0, "change_in_the_resistance_on_every_other_k_point_percent": -0.2}}, "its_range_across_methods_as_percent_of_their_mean": 11.5, "resistivity_that_one_such_boundary_across_a_line_every_10_nm_would_add_uOhm_cm": {"r²SCAN": 4.02, "PBEsol": 3.78, "LAK": 4.24}, "the_clean_boundary": {"r²SCAN_energy_J_m2": 0.93, "specific_resistance_fOhm_m2": {"r²SCAN": 0.196, "PBEsol": 0.195, "LAK": 0.202}}, "added_resistance": {"fOhm_m2": {"r²SCAN": 0.206, "PBEsol": 0.183, "LAK": 0.222}, "as_percent_of_the_clean": {"r²SCAN": 105.1, "PBEsol": 93.7, "LAK": 110.1}, "agreement": "Every method has the resistance rise.", "fOhm_m2_on_every_other_k_point": {"r²SCAN": 0.202, "PBEsol": 0.179, "LAK": 0.22}}, "the_boundary": {"about": "In r²SCAN, against the perfect crystal with as many atoms. An atom is disturbed if its dozen or so nearest neighbours lie, as a root mean square, over 0.25 Å from their places on either side. Those counts, the distances and the holes are of the host's atoms alone. A guest's neighbours reach to 1.25 times its shortest bond to another element, allowing for the atoms' sizes.", "guests": [{"height_over_the_boundary's_plane_A": -0.4, "neighbours_A": [["Cu", 1.71], ["Cu", 1.73], ["Cu", 1.84], ["Cu", 1.89]], "Voronoi_volume_A3": 7.8, "Bader_charge_e": -0.29}, {"height_over_the_boundary's_plane_A": 0.6, "neighbours_A": [["Cu", 1.72], ["Cu", 1.74], ["Cu", 1.76], ["Cu", 1.81]], "Voronoi_volume_A3": 8.1, "Bader_charge_e": -0.31}, {"height_over_the_boundary's_plane_A": -1.2, "neighbours_A": [["Cu", 1.74], ["Cu", 1.76], ["Cu", 1.78], ["Cu", 1.88], ["Cu", 2.16]], "Voronoi_volume_A3": 7.7, "Bader_charge_e": -0.3}, {"height_over_the_boundary's_plane_A": 0.3, "neighbours_A": [["Cu", 1.74], ["Cu", 1.74], ["Cu", 1.76], ["Cu", 1.77]], "Voronoi_volume_A3": 8.1, "Bader_charge_e": -0.3}, {"height_over_the_boundary's_plane_A": 1.7, "neighbours_A": [["Cu", 1.73], ["Cu", 1.75], ["Cu", 1.75], ["Cu", 1.8]], "Voronoi_volume_A3": 8.0, "Bader_charge_e": -0.3}, {"height_over_the_boundary's_plane_A": -0.9, "neighbours_A": [["Cu", 1.72], ["Cu", 1.73], ["Cu", 1.84], ["Cu", 1.88]], "Voronoi_volume_A3": 8.0, "Bader_charge_e": -0.3}, {"height_over_the_boundary's_plane_A": 0.4, "neighbours_A": [["Cu", 1.67], ["Cu", 1.71], ["Cu", 1.74], ["Cu", 1.74]], "Voronoi_volume_A3": 7.0, "Bader_charge_e": -0.33}, {"height_over_the_boundary's_plane_A": -0.1, "neighbours_A": [["Cu", 1.72], ["Cu", 1.72], ["Cu", 1.78], ["Cu", 1.88]], "Voronoi_volume_A3": 7.6, "Bader_charge_e": -0.3}], "the_guest_in_the_bulk": {"sort": "an added atom", "neighbours_A": [["Cu", 1.83], ["Cu", 1.83], ["Cu", 1.83], ["Cu", 1.83], ["Cu", 1.83], ["Cu", 1.83]], "Voronoi_volume_A3": 6.1, "Bader_charge_e": -0.28}, "with_the_guests": {"repeat's_area_A2": 95.9, "excess_volume_A3_per_A2": 0.48, "disturbed_atoms_per_nm2": 36.5, "thickness_of_their_layer_A": 5.2, "change_in_pairs_within_3.05_A_per_nm2": {"Cu–Cu": -20.9}, "shortest_distances_A": {"Cu–Cu": {"here": 2.31, "in_the_bulk": 2.53}}, "roomiest_hole's_distance_to_its_atoms_A": {"here": 2.17, "in_the_bulk": 1.79}}, "clean": {"repeat's_area_A2": 95.9, "excess_volume_A3_per_A2": 0.21, "disturbed_atoms_per_nm2": 38.6, "thickness_of_their_layer_A": 5.9, "change_in_pairs_within_3.05_A_per_nm2": {"Cu–Cu": -10.4}, "shortest_distances_A": {"Cu–Cu": {"here": 2.29, "in_the_bulk": 2.53}}, "roomiest_hole's_distance_to_its_atoms_A": {"here": 2.0, "in_the_bulk": 1.79}}}, "structure": {"repeat_in_the_plane_A": [[9.1162, 0.0, 0.0], [2.1037, 10.5187, 0.0]], "lower_crystal": {"fills_the_heights_below_A": -0.179, "vectors_A": [[0.7012, 3.5062, 0.0], [-8.415, 3.5062, 0.0], [-2.4544, 0.4909, 0.3576]], "atoms_A": [["Cu", 0.0, 0.0, 0.0]]}, "atoms_between_A": [["Cu", 0.697, 3.5, -0.012], ["Cu", 0.0, 0.0, 0.0], ["Cu", 1.407, 7.018, 0.012], ["Cu", 8.065, 7.505, 0.35], ["Cu", 6.658, 0.491, 0.352], ["Cu", 7.361, 3.996, 0.359], ["Cu", 4.201, 0.977, 0.714], ["Cu", 4.907, 4.489, 0.715], ["Cu", 5.612, 7.994, 0.722], ["Cu", 2.452, 4.984, 1.063], ["Cu", 1.752, 1.462, 1.078], ["Cu", 3.158, 8.485, 1.086], ["Cu", 8.406, 1.956, 1.416], ["Cu", 9.12, 5.475, 1.431], ["Cu", 9.812, 8.976, 1.431], ["Cu", 5.954, 2.453, 1.778], ["Cu", 6.664, 5.966, 1.782], ["Cu", 7.356, 9.459, 1.795], ["Cu", 4.207, 6.457, 2.143], ["Cu", 3.505, 2.947, 2.152], ["Cu", 4.905, 9.94, 2.17], ["Cu", 1.048, 3.434, 2.468], ["Cu", 2.448, 10.434, 2.503], ["Cu", 1.754, 6.952, 2.519], ["Cu", 7.722, 3.937, 2.854], ["Cu", 8.413, 7.435, 2.858], ["Cu", 6.996, 0.406, 2.861], ["Cu", 4.543, 0.903, 3.206], ["Cu", 5.263, 4.434, 3.207], ["Cu", 5.953, 7.91, 3.239], ["Cu", 2.801, 4.925, 3.552], ["Cu", 2.113, 1.383, 3.579], ["Cu", 3.498, 8.398, 3.61], ["Cu", 8.751, 1.882, 3.891], ["Cu", 9.477, 5.415, 3.942], ["Cu", 10.155, 8.895, 3.951], ["Cu", 6.317, 2.404, 4.253], ["Cu", 7.022, 5.899, 4.284], ["Cu", 7.687, 9.365, 4.305], ["Cu", 3.874, 2.907, 4.657], ["Cu", 4.536, 6.374, 4.659], ["Cu", 5.242, 9.841, 4.712], ["Cu", 1.387, 3.359, 4.906], ["Cu", 2.797, 10.362, 4.993], ["Cu", 2.077, 6.875, 5.063], ["Cu", 7.335, 0.338, 5.359], ["Cu", 8.101, 3.878, 5.366], ["Cu", 8.738, 7.349, 5.381], ["Cu", 4.895, 0.864, 5.638], ["Cu", 5.65, 4.387, 5.699], ["Cu", 6.254, 7.789, 5.805], ["Cu", 3.084, 4.83, 6.031], ["Cu", 2.517, 1.348, 6.075], ["Cu", 3.827, 8.273, 6.178], ["Cu", 9.076, 1.781, 6.356], ["Cu", 10.476, 8.86, 6.497], ["Cu", 9.801, 5.367, 6.521], ["Cu", 6.683, 2.345, 6.698], ["Cu", 8.011, 9.307, 6.802], ["Cu", 7.338, 5.81, 6.817], ["Cu", 4.735, 6.148, 7.195], ["Cu", 4.375, 3.001, 7.216], ["Cu", 5.578, 9.773, 7.233], ["Cu", 1.594, 3.217, 7.282], ["Cu", 3.184, 10.37, 7.425], ["H", 2.756, 8.548, 7.55], ["Cu", 2.407, 6.863, 7.802], ["H", 9.398, 9.116, 7.815], ["Cu", 8.358, 3.744, 7.905], ["Cu", 8.977, 7.327, 7.923], ["Cu", 7.739, 0.414, 7.964], ["Cu", 5.245, 0.788, 8.001], ["H", 6.932, 9.676, 8.31], ["Cu", 6.232, 7.521, 8.423], ["Cu", 3.0, 4.594, 8.49], ["Cu", 2.998, 1.671, 8.625], ["H", 4.377, 10.099, 8.637], ["Cu", 6.164, 4.77, 8.675], ["H", 10.311, 7.021, 9.046], ["Cu", 6.59, 2.41, 9.111], ["H", 7.817, 7.703, 9.123], ["Cu", 9.821, 5.354, 9.159], ["Cu", 3.986, 8.502, 9.329], ["H", 8.747, 0.18, 9.336], ["Cu", 1.042, 2.958, 9.575], ["Cu", 4.349, 6.098, 9.708], ["Cu", 1.297, 0.444, 9.76], ["Cu", 4.492, 3.421, 9.944], ["Cu", 7.338, 9.118, 10.011], ["Cu", 7.658, 6.374, 10.124], ["Cu", 4.843, 1.038, 10.28], ["Cu", 8.024, 3.972, 10.381], ["H", 9.079, 9.266, 10.434], ["Cu", 8.346, 1.482, 10.525], ["Cu", 2.139, 6.982, 10.532], ["Cu", 10.812, 9.456, 10.578], ["Cu", 2.462, 4.518, 10.9], ["Cu", 5.236, 10.014, 11.102], ["Cu", 5.645, 7.56, 11.106], ["Cu", 2.739, 2.002, 11.111], ["Cu", 5.928, 4.988, 11.292], ["Cu", 6.296, 2.52, 11.563], ["Cu", 9.085, 7.975, 11.591], ["Cu", 6.628, 0.001, 11.597], ["Cu", 9.443, 5.507, 11.741], ["Cu", 3.488, 8.517, 11.994], ["Cu", 0.644, 3.017, 12.004], ["Cu", 1.003, 0.513, 12.146], ["Cu", 3.861, 6.044, 12.219], ["Cu", 4.178, 3.537, 12.469], ["Cu", 6.979, 9.044, 12.593], ["Cu", 4.518, 1.029, 12.647], ["Cu", 7.343, 6.53, 12.679], ["Cu", 7.681, 4.052, 12.921], ["Cu", 8.02, 1.53, 13.055], ["Cu", 10.502, 9.529, 13.091], ["Cu", 1.742, 7.04, 13.111], ["Cu", 2.072, 4.552, 13.376], ["Cu", 2.414, 2.063, 13.577], ["Cu", 4.867, 10.054, 13.587], ["Cu", 5.236, 7.559, 13.629], ["Cu", 5.582, 5.069, 13.832], ["Cu", 5.923, 2.573, 14.039], ["Cu", 6.288, 0.052, 14.087], ["Cu", 8.74, 8.061, 14.108], ["Cu", 9.094, 5.574, 14.287], ["Cu", 9.422, 3.08, 14.495], ["Cu", 3.14, 8.569, 14.574], ["Cu", 0.663, 0.574, 14.585], ["Cu", 3.478, 6.083, 14.744], ["Cu", 3.816, 3.594, 14.984], ["Cu", 6.635, 9.091, 15.085], ["Cu", 4.166, 1.091, 15.086], ["Cu", 6.983, 6.59, 15.215]], "upper_crystal": {"fills_the_heights_above_A": 15.323, "vectors_A": [[9.1162, 0.0, 0.0], [2.1037, 10.5187, 0.0], [0.3506, -2.5011, 0.1192]], "atoms_A": [["Cu", 6.98, 6.596, 15.263]]}}, "notes_on_the_results": {"doubts": ["Fewer than two of the independent searches ended on a form that r²SCAN puts within 0.03 J/m² of this one, so a lower one may well exist."]}, "run_times": ["search for the boundary's low forms, on the learned potentials NEP89, PET-MAD-XS and PET-MAD, 3 runs: 4,193 to 4,279 s each on 32 vCPUs (AMD EPYC, Intel Xeon).", "anneals by molecular dynamics, and relaxations with a learned potential, and not DFT (265 atoms): 858 s on one shared H100.", "r²SCAN relaxation of a form of the boundary, in our DFT code, 9 runs (265 to 267 atoms): 15 to 31 s each on one H100.", "r²SCAN single points of the grains' perfect crystals, in our DFT code, 2 runs (1 atoms): 8 to 14 s each on one H200.", "r²SCAN relaxation of the clean boundary, in our DFT code (249 atoms): 11 s on one H200.", "relaxations of the guest in the perfect crystal's holes, on the learned potential PET-MAD (145 atoms): 55 s on 32 vCPUs (Intel Xeon).", "r²SCAN relaxation of the guest in the perfect crystal, in our DFT code, 3 runs (144 to 145 atoms): 13 to 20 s each on one H200.", "r²SCAN single point of the perfect supercell, in our DFT code (144 atoms): 45 s on 16 vCPUs (AMD EPYC).", "r²SCAN single point of the guest in the perfect crystal, in our DFT code (145 atoms): 87 s on one H200.", "r²SCAN single point of the perfect supercell, in our DFT code (144 atoms): 127 s on one H200.", "PBEsol relaxation of the bulk, in our DFT code (1 atoms): 6 s on 16 vCPUs (AMD EPYC).", "PBEsol single point of the guest in the perfect crystal, in our DFT code (145 atoms): 83 s on one H200.", "PBEsol single point of the perfect supercell, in our DFT code (144 atoms): 35 s on one H200.", "RPBE relaxation of the bulk, in our DFT code (1 atoms): 6 s on 16 vCPUs (AMD EPYC).", "RPBE single point of the guest in the perfect crystal, in our DFT code (145 atoms): 66 s on one H200.", "RPBE single point of the perfect supercell, in our DFT code (144 atoms): 41 s on one H200.", "r²SCAN single point of the bicrystal with its guests, in our DFT code (265 atoms): 97 s on one H100.", "PBEsol single point of the bicrystal with its guests, in our DFT code (265 atoms): 47 s on one H100.", "PBEsol single points of the grains' perfect crystals, in our DFT code (1 atoms): 14 s on one H200.", "RPBE single point of the bicrystal with its guests, in our DFT code (265 atoms): 46 s on one H100.", "RPBE single points of the grains' perfect crystals, in our DFT code (1 atoms): 12 s on one H200.", "r²SCAN single point of the bicrystal, in our DFT code (249 atoms): 128 s on one H200.", "PBEsol single point of the bicrystal, in our DFT code (249 atoms): 43 s on one H200.", "RPBE single point of the bicrystal, in our DFT code (249 atoms): 45 s on one H200.", "r²SCAN transmission in our DFT code (386 atoms): 280 s on one H100.", "PBEsol transmission in our DFT code (386 atoms): 248 s on one H100.", "LAK transmission in our DFT code (386 atoms): 325 s on one H100.", "r²SCAN transmission in our DFT code (378 atoms): 236 s on one H200.", "PBEsol transmission in our DFT code (378 atoms): 226 s on one H200.", "LAK transmission in our DFT code (378 atoms): 264 s on one H200.", "r²SCAN relaxation of the boundary with its guests taken out again, in our DFT code (249 atoms): 24 s on one H100."]}